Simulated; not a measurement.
{"series": "Permittivity and gap: perovskite CaTiO₃ with 4 M for Ca and 4 Ta for Ti in 8 formula units, with its cations in a quasi-random order, stress-free", "what_changes": "M", "about": "These values are gathered from the members' own records, and the series may have further members that aren't given here. A pair of members is compared in the methods that have both. The methods disagree on it if two put it in opposite orders, each by more than any stated margin, and it's otherwise too close to tell if one is within that margin. Signs are counted likewise. A percentage is null where the mean size is within the margin. Agreement between methods doesn't show that they're right.", "quantities": [{"quantity": "1000 over the mean static permittivity", "methods_and_checks": ["DFT in VASP at 0 K, in small ordered cells, from structures that the learned potential PET-MAD proposed. Each functional has its own relaxations. A ferroelectric cell's permittivity is that of one frozen domain. So a dopant or strain that makes it more polar can lower it here, and yet raise it at room temperature, by bringing the Curie point nearer. No such permittivity has a check against measurements. Of the checks against measurements that bear on such cells, r²SCAN+rVV10 passed 2 and missed 3, as the members' records say. It missed the check of changes with doping and alloying. A doped cell is one arrangement in one shape of cell, either of which can decide the sign of a change. Undoped CaTiO₃'s permittivity in r²SCAN+rVV10 is about 290 to 590 along its axes, against a measured 170 at room temperature (quoted by Železný and others)."], "members": [{"member": "K", "note": "As the cell repeats, its added K and Ta atoms form an endless network of sites under 4 Å apart. Its own record lists a doubt."}, {"member": "Na", "note": "As the cell repeats, its added Na and Ta atoms form an endless network of sites under 4 Å apart. By formal charges, its ions' shifts give a polarisation in µC/cm² of 8.3 in r²SCAN+rVV10, 9.2 in PBEsol and 8.8 in the LDA. Its own record lists a doubt.", "PBEsol": 8.0}]}, {"quantity": "the permittivity between fields of ±1 MV/cm along the most polarisable axis", "methods_and_checks": ["DFT in VASP at 0 K, in small ordered cells, from structures that the learned potential PET-MAD proposed. Each functional has its own relaxations. Of the checks against measurements that bear on such cells, r²SCAN+rVV10 passed none and missed 1, as the members' records say. A doped cell is one arrangement in one shape of cell, either of which can decide the sign of a change."], "members": [{"member": "K", "note": "As the cell repeats, its added K and Ta atoms form an endless network of sites under 4 Å apart. The field switches it in PBEsol. Its own record lists a doubt."}, {"member": "Na", "note": "As the cell repeats, its added Na and Ta atoms form an endless network of sites under 4 Å apart. Its own record lists a doubt."}]}, {"quantity": "the gap, in eV", "methods_and_checks": ["DFT in VASP at 0 K, in small ordered cells, from structures that the learned potential PET-MAD proposed. Each functional has its own relaxations, but for the hybrids and any G₀W₀, which are on the r²SCAN+rVV10 structures. Of the checks against measurements that bear on such cells, HSE06 passed 1 and missed none, as the members' records say. A doped cell is one arrangement in one shape of cell, either of which can decide the sign of a change."], "members": [{"member": "K", "note": "As the cell repeats, its added K and Ta atoms form an endless network of sites under 4 Å apart. Its own record lists a doubt.", "r²SCAN+rVV10": 2.63, "PBEsol": 2.28, "LDA": 2.23, "HSE06": 3.71, "dielectric-dependent hybrid": 3.82}, {"member": "Na", "note": "As the cell repeats, its added Na and Ta atoms form an endless network of sites under 4 Å apart. Its own record lists a doubt.", "r²SCAN+rVV10": 2.96, "PBEsol": 2.53, "LDA": 2.56, "HSE06": 4.09, "dielectric-dependent hybrid": 4.19}], "agreement": {"margin": 0.02, "all methods": {"on_each_member's_sign": {"agree": 2, "disagree": 0}, "on_each_pair's_order": {"agree": 1, "disagree": 0}}, "PBEsol against r²SCAN+rVV10": {"on_each_member's_sign": {"agree": 2, "disagree": 0}, "on_each_pair's_order": {"agree": 1, "disagree": 0}, "mean_difference": -0.39, "mean_absolute_difference_as_percent_of_the_mean_size": 14.0, "mean_absolute_difference_in_changes_between_members_as_percent_of_their_mean_size": 24.2}, "LDA against r²SCAN+rVV10": {"on_each_member's_sign": {"agree": 2, "disagree": 0}, "on_each_pair's_order": {"agree": 1, "disagree": 0}, "mean_difference": -0.4, "mean_absolute_difference_as_percent_of_the_mean_size": 14.3, "mean_absolute_difference_in_changes_between_members_as_percent_of_their_mean_size": 0.0}, "HSE06 against r²SCAN+rVV10": {"on_each_member's_sign": {"agree": 2, "disagree": 0}, "on_each_pair's_order": {"agree": 1, "disagree": 0}, "mean_difference": 1.1, "mean_absolute_difference_as_percent_of_the_mean_size": 39.5, "mean_absolute_difference_in_changes_between_members_as_percent_of_their_mean_size": 15.2}, "dielectric-dependent hybrid against r²SCAN+rVV10": {"on_each_member's_sign": {"agree": 2, "disagree": 0}, "on_each_pair's_order": {"agree": 1, "disagree": 0}, "mean_difference": 1.21, "mean_absolute_difference_as_percent_of_the_mean_size": 43.3, "mean_absolute_difference_in_changes_between_members_as_percent_of_their_mean_size": 12.1}}}]}